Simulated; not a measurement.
{"formula": "CaSi2O5", "space_group": "P-1", "property": "spin–orbit splittings at the band edges", "method": {"name": "r²SCAN with spin–orbit coupling", "program": "dft", "known_error": "In our tests on 11 semiconductors with no atom heavier than tellurium, r²SCAN's split-off energies were typically 5% under the measured ones (in Carrier and Wei, arXiv:cond-mat/0403409), while its gaps are usually too narrow, and its spin splittings have had only one test against measurement (Sakano et al., arXiv:1205.3005)."}, "notes": ["The bands, and so the gap, were made self-consistent with spin–orbit coupling, with no atom moved.", "The crystal has an inversion, which with time reversal keeps every level twofold, so no band's spins are split.", "Coordinates of k are in the reciprocal axes of the conventional cell.", "The remaining notes are on the crystal's structure and ground state.", "The measured crystal that matches it was made under high pressure, and may be only metastable at normal pressure.", "The gap in r²SCAN is typically 20 to 30% too narrow, by our tests."], "structure": {"cell": {"a": 6.52, "b": 7.243, "c": 7.55, "alpha": 69.52, "beta": 81.63, "gamma": 84.79}, "sites": [["Ca", "2i", 0.113, 0.5291, 0.2135], ["Ca", "2i", 0.3181, 0.9587, 0.3202], ["Si", "1a", 0, 0, 0], ["Si", "1h", 0.5, 0.5, 0.5], ["Si", "2i", 0.158, 0.1841, 0.5785], ["Si", "2i", 0.3, 0.7468, 0.778], ["Si", "2i", 0.3739, 0.3016, 0.93], ["O", "2i", 0.0251, 0.8478, 0.2418], ["O", "2i", 0.0696, 0.199, 0.3869], ["O", "2i", 0.1204, 0.8054, 0.9339], ["O", "2i", 0.2167, 0.4961, 0.9002], ["O", "2i", 0.2496, 0.3998, 0.5386], ["O", "2i", 0.2536, 0.1003, 0.9853], ["O", "2i", 0.3263, 0.9984, 0.6338], ["O", "2i", 0.3846, 0.6893, 0.5809], ["O", "2i", 0.4499, 0.6573, 0.2553], ["O", "2i", 0.4778, 0.2761, 0.1231]], "relaxed_in": "r²SCAN", "starting_structure": "a measured one from the Crystallography Open Database"}, "values": {"r²SCAN_gap_without_the_coupling_eV": 5.86, "r²SCAN_gap_with_the_coupling_eV": 5.86, "valence_top_at": "zone-boundary point k = (0.5, 0, 0.5)", "conduction_bottom_at": "Γ", "valence_spin_splitting_meV": 0, "valence_spin_splitting_coefficient_α_eV_Å": 0, "conduction_spin_splitting_meV": 0, "conduction_spin_splitting_coefficient_α_eV_Å": 0}, "ground_state": {"method": "r²SCAN", "program": "dft", "energy_above_hull_meV_per_atom": 62, "magnetic_order": "none"}, "notes_on_the_results": {"notes": ["Without the coupling, neither edge is a threefold level that lies clear of the other bands, so no split-off energy is given."]}, "run_times": {"this_property": ["r²SCAN+SOC single point with band energies (32 atoms, 36 k-points, with a search for the band edges): 12 min on 16 vCPUs (AMD EPYC)."]}}